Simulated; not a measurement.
{"formula": "Mg2SiO4", "space_group": "Pnma", "property": "the elastic constants, and the bulk, shear and Young's moduli", "method": {"name": "small strains, starting from the crystal as relaxed in PBEsol", "program": "our DFT code", "run_in": "PBEsol", "as_run": ["Our DFT code strained the relaxed crystal, in PBEsol."], "in_general": "The cell is strained slightly along each independent direction, its atoms are relaxed, and the elastic constants are read from the stresses, in the ground state's own method and magnetic order. The moduli are Hill's means for a dense polycrystal at 0 K. They say how a perfect crystal gives at first, and nothing of when it yields or breaks. Our DFT code, VASP or ABINIT gives the forces and stresses, and our own scripts fit the constants to them. Outside our DFT code they also relax the atoms, and they correct VASP's stress for its cutoff."}, "notes": ["Our DFT code strained the relaxed crystal, in PBEsol."], "structure": {"cell": {"a": 10.206, "b": 5.987, "c": 4.763}, "sites": [["Mg", "4a", 0, 0, 0], ["Mg", "4c", 0.2232, 0.25, 0.4917], ["Si", "4c", 0.4063, 0.25, 0.9266], ["O", "4c", 0.0539, 0.25, 0.7222], ["O", "4c", 0.4083, 0.25, 0.2677], ["O", "8d", 0.1633, 0.5323, 0.2762]], "relaxed_in": "PBEsol", "starting_structure": "a measured one from the Crystallography Open Database"}, "values": {"bulk_modulus_in_GPa": 125, "shear_modulus_in_GPa": 77, "Young's_modulus_in_GPa": 192}, "notes_on_the_results": {"notes": ["Elastic constants in GPa (atoms relaxed under strains of about 1%, x along a and y in the plane of a and b): C₁₁ = 192, C₁₂ = 70.6, C₁₃ = 67.6, C₂₂ = 224, C₂₃ = 69.1, C₃₃ = 312, C₄₄ = 77.1, C₅₅ = 77.4, C₆₆ = 64.6.", "A polycrystal, by Hill's mean: bulk modulus 125 GPa, shear modulus 77.2 GPa, Young's modulus 192 GPa, Poisson's ratio 0.24."]}, "run_times": {"this_calculation": ["Our DFT code, PBEsol relaxation in a fixed cell for the elastic constants, 7 runs (28 atoms, 90 k-points): from 8 s (3 steps) to 20 s (5 steps) on 16 vCPUs (AMD EPYC), summing to 1.7 min."]}}